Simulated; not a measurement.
{"formula": "La4BiSb2N2", "space_group": "C2/m", "property": "electric field gradients and quadrupole couplings", "method": {"name": "r²SCAN+rVV10", "program": "dft", "known_error": "In our tests on 74 crystals, 83 quadrupole couplings of various elements lay typically 10% from the measured ones, and within 25% four times in five, though small ones can be far off."}, "notes": ["The gradients are for atoms at rest. Vzz is the tensor's principal value of largest size. A coupling is the size of eQVzz/h, for the isotope's tabulated quadrupole moment Q (Stone, IAEA, INDC(NDS)-0833, 2021, and for Bi arXiv:2503.19488). A site's number counts its element's sites in the structure's order. The gradients are calculated with harder PAW data than usual, which can change the gradients at elements other than Bi by about a tenth.", "Spin–orbit coupling is left out, which can move the gradients at and beside Bi and Sb. In our tests it moved some heavy elements' by next to nothing, and Bi's in Bi₂Se₃ by over half."], "caution": "Some of these results are doubtful; see the notes after them.", "values": {"sites": {"La1": {"Vzz_1e21_V_per_m2": 11.6, "asymmetry": 0.32, "isotope": "139La", "quadrupole_coupling_size_MHz": 57.6, "highest_NQR_line_MHz": 12.2}, "La2": {"Vzz_1e21_V_per_m2": -12.4, "asymmetry": 0.26, "isotope": "139La", "quadrupole_coupling_size_MHz": 61.6, "highest_NQR_line_MHz": 13.1}, "Bi": {"Vzz_1e21_V_per_m2": 123, "asymmetry": 0.25, "Vzz_axis": "towards a neighbouring Sb", "isotope": "209Bi", "quadrupole_coupling_size_MHz": 1250, "highest_NQR_line_MHz": 207}, "Sb": {"Vzz_1e21_V_per_m2": -19.1, "asymmetry": 0.5, "isotope": "121Sb", "quadrupole_coupling_size_MHz": 251, "highest_NQR_line_MHz": 71.9}, "N": {"Vzz_1e21_V_per_m2": -1.3, "asymmetry": 0.4, "isotope": "14N", "quadrupole_coupling_size_MHz": 0.641, "highest_NQR_line_MHz": 0.545}}}, "structure": {"cell": {"a": 17.94, "b": 4.098, "c": 7.549, "beta": 113.26}, "sites": [["La", "4i", 0.2234, 0, 0.2757], ["La", "4i", 0.4416, 0, 0.6272], ["Bi", "2a", 0, 0, 0], ["Sb", "4i", 0.1192, 0, 0.7691], ["N", "4i", 0.3176, 0, 0.6153]], "relaxed_in": "r²SCAN+rVV10", "starting_structure": "a calculated one from the Alexandria database"}, "ground_state": {"method": "r²SCAN+rVV10", "program": "dft", "energy_above_hull_meV_per_atom": 89, "magnetic_order": "none"}, "notes_on_the_results": {"notes": ["By Löwdin's projections, Bi's p orbital along the axis of Vzz holds 0.84 electrons, and the two across it 1.29 each on average. These counts move charge from anions to cations, so they compare only between sites with like neighbours, and to about 0.03 electron. In our tests such counts followed large changes of a gradient, but not always those of about 10%.", "At La1, La2, Sb and N, a coarser mesh of k-points may change the gradient by up to a quarter, or by 0.04 × 10²¹ V/m² where it is small."]}, "run_times": {"this_property": ["r²SCAN+rVV10 single point with electric field gradients, 2 runs (9 atoms, 800 eV cutoff): 63 s (800 k-points) and 2.0 min (1,760 k-points) on 16 vCPUs (AMD EPYC).", "r²SCAN+rVV10 single point (9 atoms, 405 k-points): 17 s on 16 vCPUs (AMD EPYC).", "Together these used 54 vCPU-minutes."]}}